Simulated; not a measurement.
{"formula": "Tl2Sn2Se3", "space_group": "C2/m", "property": "orbital make-up of the electronic states", "method": {"name": "r²SCAN+rVV10, with Löwdin's projections of the states", "program": "our DFT code", "known_error": "In our tests on 61 crystals, our DFT code and VASP agreed within 0.05 eV on a centre and 1 point on a share nine times in ten, but another choice of orbitals often changes a share by 10 to 60% of itself, and typically moves a centre by 0.1 eV, or by 0.3 for an early metal's d and 0.7 for a metal's p."}, "notes": ["Our DFT code projects the states on free atoms' orbitals, made orthogonal by Löwdin's method, and our own script averages over energy, so counts and shares are approximate.", "A shell's centre is the mean energy of the middle 80% of its filled states, over all its element's atoms, and its marks are the means around their 10% and 90% points. Its count includes its share of the bonds, so a formally empty shell has one too.", "Energies are from the Fermi level, and states are counted down to −17 eV. A shell may have gaps between its marks, so its centre is a mean and needn't be a level. Weight in a distant band can pull a mark far out, and the centre too.", "Densities of states are of both spins, and are converged to about 5%, except beside narrow peaks and in dips. Those at the Fermi level are averaged over about 0.1 eV, so beside a steep edge they take in its tail.", "The rest of the states lies in shells that aren't named, such as most elements' outer s, or in no orbital, as between the atoms.", "These states are calculated without spin–orbit coupling, which would split Se 4p, Sn 5p and Tl 6p."], "caution": "The crystal's structure or ground state is in some doubt; see the notes after the results.", "values": {"filled_shells": {"Tl 6s": {"electrons_per_atom": 1.8, "centre_eV": -5.54, "lower_mark_eV": -7.5, "upper_mark_eV": -1.7}, "Tl 6p": {"electrons_per_atom": 1.2, "centre_eV": null, "lower_mark_eV": null, "upper_mark_eV": -1.6}, "Sn 5s": {"electrons_per_atom": 1.8, "centre_eV": -6.45, "lower_mark_eV": -9.4, "upper_mark_eV": -1.4}, "Sn 5p": {"electrons_per_atom": 1.8, "centre_eV": null, "lower_mark_eV": null, "upper_mark_eV": -1.6}, "Se 4p": {"electrons_per_atom": 4.5, "centre_eV": -3.22, "lower_mark_eV": -6.8, "upper_mark_eV": -1.4}}, "states_at_the_fermi_level_per_eV_per_atom": 0.001, "mean_states_per_eV_per_atom_in_ranges_from_the_fermi_level": {"−1.5 to 0 eV": 0.27, "−0.3 to 0 eV": 0.004, "0 to 0.3 eV": 0.017, "0 to 1.5 eV": 0.32}, "shares_at_the_fermi_level_percent": {"Sn 5p": 28, "Tl 6p": 25, "Se 4p": 20, "Sn 5s": 10, "Tl 6s": 7, "the rest": 12}, "states_at_the_fermi_level_per_eV_per_atom_of_its_element": {"Tl 6s": 0.0, "Tl 6p": 0.001, "Sn 5s": 0.0, "Sn 5p": 0.001, "Se 4p": 0.0}}, "structure": {"cell": {"a": 14.085, "b": 4.236, "c": 6.827, "beta": 94.75}, "sites": [["Tl", "4i", 0.109, 0, 0.4093], ["Sn", "4i", 0.3708, 0, 0.1339], ["Se", "2a", 0, 0, 0], ["Se", "4i", 0.2729, 0, 0.7781]], "relaxed_in": "r²SCAN+rVV10", "starting_structure": "a calculated one from the Alexandria database"}, "ground_state": {"method": "r²SCAN+rVV10", "program": "our DFT code", "energy_above_hull_meV_per_atom": 16, "magnetic_order": "none"}, "notes_on_the_results": {"notes": ["Part of Tl 6p lies far down, among the s bands, which pull its lower mark down to −13.5 eV, and can pull its centre too, which comes out at −4.76 eV, so neither is given as a value.", "Part of Sn 5p lies far down, among the s bands, which pull its lower mark down to −12.2 eV, and can pull its centre too, which comes out at −4.28 eV, so neither is given as a value.", "Within 1.5 eV of the Fermi level the density of states, per eV and atom and averaged over about 0.1 eV, is highest (0.63) at the lower end of that range. Within 1.5 eV of the Fermi level it is lowest (0.001) at the Fermi level.", "The remaining notes are on the crystal's structure and ground state.", "The ground state's bands, in r²SCAN+rVV10, touch or overlap only slightly, and that functional can close a real gap."]}, "run_times": {"this_property": ["Our DFT code, r²SCAN+rVV10 single point with density of states (7 atoms, 245 k-points, 2,560-point k-mesh for the density of states): 68 s on 16 vCPUs (Intel Xeon)."]}}